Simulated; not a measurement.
{"formula": "CaPt(PO4)2", "space_group": "P-3", "property": "relaxed structure and formation energy", "method": {"name": "r²SCAN", "program": "dft", "known_error": "On oxides and halides in our tests, it missed measured formation enthalpies by 0.07 eV per atom and volumes by 1% on average. Its competing phases and elements may have used any of our builds. Put on one zero, their energies agreed within 0.13 meV per atom in nine of ten, but about one magnetic run in fifty ended in another state."}, "notes": ["A learned potential took the relaxation's first steps, and DFT finished it. No distortion of lower symmetry was looked for, except any that an order of spins or orbitals brings, so the crystal may be unstable against one.", "The values with spin–orbit coupling rest on a further run, with no atom moved. All the others leave it out.", "The hull is built from a list of measured and predicted phases of these elements, in the same method. Most of those were relaxed by a learned potential and then loosely by DFT, which in a few left the potential's cell as it was.", "In our tests the cohesive energies of 22 transition metals missed by 0.4 eV per atom on average, and a compound carries its elements' errors in proportion.", "A label such as O1 counts that element's sites, in the structure's order.", "The formation energy is relative to fcc Ca, fcc Pt, black P (measured enthalpies usually start from red P or else from white P, which lies higher) and O₂ molecules.", "Our list of phases has no other structure of this formula, so none was compared.", "In our tests on compounds of Rh, Ir, Pd, Pt or Au with oxygen or a halogen, the gap in r²SCAN was typically 30 to 50% narrower than HSE06's, which may itself be too wide."], "structure": {"cell": {"a": 4.709, "c": 7.213}, "sites": [["Ca", "1a", 0, 0, 0], ["Pt", "1b", 0, 0, 0.5], ["P", "2d", "1/3", "2/3", 0.2553], ["O", "2d", "1/3", "2/3", 0.0465], ["O", "6g", 0.0369, 0.3375, 0.3206]], "relaxed_in": "r²SCAN", "before_relaxation": {"source": "a calculated one from the Alexandria database", "space_group": "P-3", "cell": {"a": 4.787, "c": 7.325}, "sites": [["Ca", "1a", 0, 0, 0], ["Pt", "1b", 0, 0, 0.5], ["P", "2d", "1/3", "2/3", 0.2566], ["O", "2d", "1/3", "2/3", 0.049], ["O", "6g", 0.041, 0.3373, 0.3198]]}}, "values": {"formation_energy_eV_per_atom": -2.135, "energy_above_hull_meV_per_atom": 62, "cohesive_energy_eV_per_atom": 5.24, "band_gap_eV": 2.99, "gap_is_direct": false, "least_direct_gap_eV": 3.1, "density_g_per_cm3": 5.1, "volume_Å3_per_atom": 11.54, "magnetic_order": "none", "formation_energy_with_spin_orbit_eV_per_atom": -2.145, "band_gap_with_spin_orbit_eV": 2.95, "least_direct_gap_with_spin_orbit_eV": 3.04, "dimensions_of_bonding": 3, "is_polar": false, "nearest_neighbours_Å": {"P–O": 1.51, "Pt–O": 1.99, "Ca–O": 2.74}, "neighbours": {"Ca": "12 O (6 at 2.74 and 6 at 2.76 Å) [CaO₁₂ cuboctahedron]", "Pt": "6 O at 1.99 Å [PtO₆ octahedron, angles 82 to 98°]", "P": "4 O (1 at 1.51 and 3 at 1.55 Å)", "O1": "1 P at 1.51 Å and 3 Ca at 2.74 Å", "O2": "1 P at 1.55 Å, 1 Pt at 1.99 Å (P–O–Pt 132°) and 1 Ca at 2.76 Å"}, "shortest_distances_of_other_pairs_Å": {"Ca–Pt": 3.61}, "lowest_mixture_of_other_formulas": [{"formula": "CaP2O6", "space_group": "Cc", "share_of_atoms": 0.75, "formation_energy_eV_per_atom": -2.721}, {"formula": "PtO2", "space_group": "Pnnm", "share_of_atoms": 0.25, "formation_energy_eV_per_atom": -0.625, "structure_is_from": "the Materials Project"}], "energy_above_that_mixture_meV_per_atom": 62}, "notes_on_the_results": {"notes": ["Through its 12 O, Ca shares faces with 2 Pt, and edges with 6 Ca and 6 P. Through its 6 O, Pt shares faces with 2 Ca, and corners with 6 P. Through its 4 O, P shares edges with 3 Ca, and corners with 3 Pt.", "No moments survive from a start with parallel spins.", "The band gap is indirect, from a point near k = (0.33, 0.33, 0.47) to a point near k = (0.18, 0.09, 0.38). The least direct gap lies at a point near k = (0.2, 0.16, 0.43). Here k is in the reciprocal axes of the conventional cell."]}, "run_times": {"relaxation_and_ground_state": ["The learned potential PET-MAD, first guess at the structure, which DFT may not use (12 atoms): 10 s on 4 vCPUs (Intel Xeon).", "r²SCAN single point, 3 runs (12 atoms): from 5 s (48 k-points) to 13 s (320 k-points) on 4 vCPUs (AMD EPYC), summing to 28 s.", "r²SCAN relaxation (12 atoms, 81 k-points, 7 steps): 13 s on 4 vCPUs (AMD EPYC).", "r²SCAN single point with band energies, 3 runs (12 atoms, 81 k-points): from 9 s (bands at 45 k-points) to 12 s (bands at 90 k-points) on 4 vCPUs (AMD EPYC), summing to 32 s.", "r²SCAN+SOC single point with band energies (12 atoms, 48 k-points, bands at 12 k-points): 7 s on 16 vCPUs (AMD EPYC).", "Together these used 7.4 vCPU-minutes."]}}